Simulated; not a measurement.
{"formula": "Mg4SnSe6", "space_group": "Cc", "property": "point defect", "of": {"defect": "Al on Mg's site", "site": ["Mg", "4a", 0, 0.1007, 0]}, "method": {"name": "r²SCAN+rVV10 supercell at one k-point, searched from several starting structures in PBEsol, corrected for its size, and set against HSE06's band edges", "program": "VASP 6.6.1, with our DFT code for the band edges and the permittivity, and pydefect 0.10.1 for the correction"}, "notes": ["Charges from +1 to −1 were calculated, in a supercell of 66 atoms whose images lie 12.8 Å apart. There, at one mean-value k-point, away from Γ, VASP relaxed 14 defect structures with PBEsol, and then, with r²SCAN+rVV10, the best at each charge that the defect held. A relaxation stops, often at its first step in the second functional, once it is predicted to gain under 4 meV more in the first or 8 meV in the second, and that gain is counted. One that runs out of steps may have up to 50 meV left. The size correction (after Kumagai and Oba) uses a static permittivity of 9.3 to 11.1 by axis. Of three sites it is on the one that is lowest at a charge of +1, by 0.04 and 0.10 eV in PBEsol. Its other charges were started only there, and on another site its levels may differ. Of the four sites that Mg has, only three were calculated.", "The remaining notes are on the crystal's structure and ground state.", "The gap in r²SCAN+rVV10 is typically 20 to 30% too narrow, by our tests."], "caution": "Some of these results are doubtful; see the notes after them.", "values": {"host_band_gap_eV": 2.68, "stable_charges": null, "transition_levels": [{"charges": "+1/0", "above_valence_band_eV": null, "below_conduction_band_eV": null}, {"charges": "0/-1", "above_valence_band_eV": null, "below_conduction_band_eV": null}], "formation_energy_with_fermi_level_at_valence_band_top_eV": {"+1": -0.99, "0": null, "-1": 3.77}, "formation_energy_with_fermi_level_in_mid_gap_eV": null, "growth_for_these_energies": {"favours_the_defect": "most", "chemical_potentials_from_elements_at_0_K_eV": {"Al": -2.0, "Mg": -2.57}, "in_equilibrium_with": ["the phases into which the crystal would decompose, in its place", "solid MgSe from the Materials Project", "solid SnSe₂ from the Materials Project", "solid SnSe from the Materials Project", "solid MgAl₂Se₄ (structure by analogy)"]}, "unpaired_electrons": {"+1": 0, "0": 1, "-1": 0}}, "structure": {"cell": {"a": 12.886, "b": 7.339, "c": 13.01, "beta": 108.16}, "sites": [["Mg", "4a", 0, 0.1007, 0], ["Mg", "4a", 0.1253, 0.1031, 0.7897], ["Mg", "4a", 0.152, 0.3814, 0.4848], ["Mg", "4a", 0.3499, 0.1494, 0.1223], ["Sn", "4a", 0.4153, 0.2772, 0.7435], ["Se", "4a", 0.0331, 0.2228, 0.5891], ["Se", "4a", 0.1172, 0.2661, 0.2883], ["Se", "4a", 0.1707, 0.266, 0.9825], ["Se", "4a", 0.3288, 0.0164, 0.8035], ["Se", "4a", 0.345, 0.2156, 0.5418], ["Se", "4a", 0.3928, 0.4018, 0.2919]], "relaxed_in": "r²SCAN+rVV10", "starting_structure": "a calculated one from the Alexandria database"}, "ground_state": {"method": "r²SCAN+rVV10", "program": "our DFT code", "energy_above_hull_meV_per_atom": 100, "magnetic_order": "none"}, "notes_on_the_results": {"notes": ["Aligned by the mean electrostatic potential, HSE06's valence-band top lies 0.32 eV below r²SCAN+rVV10's, and its conduction-band bottom 0.15 eV above r²SCAN+rVV10's, whose gap is 2.22 eV with the supercell's settings. These values leave out spin–orbit coupling, which narrows the ground state's gap by 0.07 eV. Unless it is said below, a deep level stays put while those edges move, so its depth changes by that edge's shift.", "At a charge of +1, it has 4 Se at 2.42 to 2.44 Å, where Mg had 4 Se at 2.58 to 2.63 Å. At a charge of −1, it has 4 Se at 2.37 to 2.47 Å, where Mg had 4 Se at 2.58 to 2.63 Å, and one Se atom has moved 1.2 Å off its site. At a charge of 0 the defect has the localised electron. 29% of its orbital is on one Sn, with 44% in all on two Se nearby. The Sn's 4 bonds to Se, of 2.46 to 2.56 Å, lengthen by between 0.09 and 0.17 Å. The Sn moves 0.37 Å relative to those neighbours.", "These energies put the crystal 100 meV per atom above its competing phases of other formulas, so it is taken as level with them, which narrows the chemical potentials' range or fixes them.", "The following capture's numbers are only for information, and aren't settled, since the energy of one of its two charges isn't. At a charge of 0 the defect can capture a hole from the valence-band top, which frees 2.30 eV. The atoms then move, by 8.2 amu^½ Å in mass-weighted distance, and give 0.93 eV to phonons, so the emission peaks at 1.37 eV. Of that relaxation, 0.11 eV is the correction for the cell's size, mostly for the ions' polarisation beyond it. The motion and its forces are only those within the cell. By the forces that set off that motion, the phonons' mean energy is 18 meV, and so the Huang–Rhys factor is 52. That makes the band 0.30 eV wide at half its height in the cold, and 0.53 eV at 300 K. The two states' parabolas cross 0.51 eV up, which is the classical barrier to capture without light. Any error in HSE06's gap passes into these energies.", "At a charge of 0 the electron is loosely trapped. In our tests such ones came out up to 1.1 eV deeper than in HSE06, so that charge's energy and levels aren't settled. That charge may be the lowest in mid-gap, so the energy there isn't settled.", "These numbers aren't settled, and are only for information. The charges that came out stable are +1, 0 and −1. With the Fermi level at the valence-band top, the formation energy came out at 1.30 eV at a charge of 0. A localised carrier's energy is from an orbital of the distorted cell without it, and moves with its band edge from r²SCAN to HSE06. Counted from the valence-band top, the runs put the level (+1/0) at 2.30 eV and the level (0/−1) at 2.47 eV. In mid-gap the formation energy came out at 0.35 eV.", "With the Fermi level less than 0.99 eV above the valence-band top its energy is below zero, so it would form until it had pushed the Fermi level back. No growth is in equilibrium with so unstable a crystal. Its own atoms' chemical potentials are on average 0.10 eV higher than those that are used, and one element's may be many times that, which would shift the formation energies, but not the levels.", "Only the nearest neighbours are listed, so longer bonds may be left out. HSE06 often makes so wide a gap too narrow, by a few tenths of an eV or, in the widest, by over 2 eV, so levels may lie further from one edge or both than is given, and one just inside the true gap may be missed. The edges' error also passes into the formation energies of charged states, and of those with a shallow or localised carrier."], "on_the_method": {"known_error": "Twenty donors' levels were 0.15 eV from measured ones on average, but the seven deeper than 0.1 eV were 0.4 off and the worst 1.4; formation energies were 0.5 eV off for Schottky and Frenkel pairs, nearly all in halides, and a like calculation of neutral oxygen vacancies was 0.8 eV off."}}, "run_times": {"this_property": ["Our DFT code, r²SCAN single point (22 atoms, 18 k-points): 14 s on 4 vCPUs (AMD EPYC).", "Our DFT code, r²SCAN single point (22 atoms, 64 k-points): 22 s on 16 vCPUs (Intel Xeon).", "Our DFT code, r²SCAN single point with band energies, 4 runs (22 atoms): from 17 s (32 k-points, bands at 4 k-points) to 44 s (18 k-points, bands at 61 k-points) on 16 vCPUs (Intel Xeon), summing to 1.9 min.", "Our DFT code, HSE06 single point with band energies (22 atoms, 18 k-points, bands at 1 k-point): 2.5 min on 32 vCPUs (Intel Xeon).", "Our DFT code, r²SCAN DFPT Γ-point phonons, permittivity and Born charges with their ground state (22 atoms, 30 k-points, further k-points of its own for the field's response): 5.4 min on 16 vCPUs (Intel Xeon).", "pydefect, finite-size charge corrections, 18 runs: 2 to 4 s each on 4 vCPUs (Intel Xeon), summing to 50 s.", "Its runs, timed or not, include those on the perfect crystal, and any on an element, but not those behind its hull of competing phases."]}}